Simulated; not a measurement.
{"formula": "Sr3Pb(CO3)4", "space_group": "R32", "property": "refractive index and optical absorption", "method": {"name": "r²SCAN by independent particles, moved to HSE06's gap, without excitons, local fields, phonons or spin–orbit coupling", "program": "dft", "known_error": "In our tests on 54 crystals with direct gaps over 1.2 eV, it missed the refractive index measured below the gap by 3% on average, while Abbe numbers were about a quarter too high, and absorption near the edge was often only half the measured."}, "notes": ["Local fields, which are strong in a molecule or a molecular ion, would lower the index most along its bonds, and can halve the birefringence, though they hardly changed a carbonate's. If p, d or f levels of Pb form a band edge, spin–orbit coupling mixes them, which can brighten a weak or forbidden transition, though not one that parity forbids.", "The onsets share the error of HSE06's gap. In our tests on 56 compounds of Tl, Pb or Bi, HSE06 without spin–orbit coupling missed the measured gap by 0.5 eV on average, and was usually too wide.", "Coordinates of k are in the reciprocal axes of the conventional cell.", "The remaining notes are on the crystal's structure and ground state.", "The gap in r²SCAN is typically 20 to 30% too narrow, by our tests.", "With spin–orbit coupling a gap in r²SCAN is usually too narrow, so it needn't be nearer the real one than the gap without."], "caution": "Some of these results are doubtful; see the notes after them.", "values": {"refractive_index_at_long_wavelengths": 1.67, "electronic_permittivity": 2.79, "refractive_index_at_589_nm": 1.69, "refractive_index_at_589_nm_by_polarisation": {"across c": 1.75, "along c": 1.58}, "birefringence_at_long_wavelengths": 0.154, "birefringence_at_589_nm": 0.164, "abbe_number": 43, "onset_of_direct_absorption_at_1_per_μm_eV": 5.77, "onset_above_band_gap_eV": 0.12, "onset_of_direct_absorption_at_10_per_μm_eV": 5.77, "direct_absorption_at_589_nm_per_μm": 0, "efficiency_of_an_ideal_solar_cell_0.5_μm_thick_by_direct_absorption_percent": 0.0}, "structure": {"cell": {"a": 10.486, "c": 9.296}, "sites": [["Sr", "9d", 0.5193, 0, 0], ["Pb", "3a", 0, 0, 0], ["C", "3b", 0, 0, 0.5], ["C", "9e", 0.4793, 0, 0.5], ["O", "9e", 0.6013, 0, 0.5], ["O", "9e", 0.8774, 0, 0.5], ["O", "18f", 0.0225, 0.2105, 0.8336]], "relaxed_in": "r²SCAN", "starting_structure": "a calculated one from the Alexandria database"}, "ground_state": {"method": "r²SCAN", "program": "dft", "energy_above_hull_meV_per_atom": 59, "magnetic_order": "none"}, "notes_on_the_results": {"notes": ["Every transition is moved up by 1.01 eV, which makes the least direct gap 5.77 eV, as in HSE06. The band gap in HSE06 is 5.65 eV, and without phonons nothing is absorbed between the two.", "The transition across r²SCAN's least direct gap, at the zone-boundary point k = (0.5, 0.5, 0), is weak: its Kane energy 2|p|²/m is 0.61 eV, as a mean over polarisations (0.91 across c and 0.00 along c). The first transition at that point whose mean Kane energy is 1 eV or more lies 1.46 eV higher. But absorption is strong just above that gap, so the transition across the least direct gap doesn't describe the edge.", "Up to 13 eV, the mean ε₂, smoothed by 0.1 eV, has 6 peaks, of which the lowest in energy and the most prominent are 1.4 at 5.9 eV, 2.7 at 7.7 eV, 3.9 at 8.7 eV and 2.0 at 11.4 eV.", "Spin–orbit coupling, which is left out, narrows the least direct gap by 1.04 eV, and may move the onsets by as much."]}, "run_times": {"this_property": ["HSE06 single point with band energies (20 atoms, 3×3×3 k-mesh, bands at 5 k-points): 42 s on 16 vCPUs (Intel Xeon).", "r²SCAN single point with independent-particle optics (20 atoms, 4×4×4 k-mesh, 144 bands, k·p interpolation between the k-points): 79 s on 4 vCPUs (Intel Xeon).", "r²SCAN single point with independent-particle optics (20 atoms, 4×4×4 k-mesh, 1 k-point for the optics, 54 empty bands): 39 s on 4 vCPUs (Intel Xeon).", "Together these used 19 vCPU-minutes."]}}